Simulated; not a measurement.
{"formula": "Ca2IrGa3", "space_group": "R-3m", "property": "electric field gradients and quadrupole couplings", "method": {"name": "r²SCAN", "program": "dft", "known_error": "These runs use's own PAW data, which differ from the ground state's."}, "notes": ["The gradients are for atoms at rest. Vzz is the tensor's principal value of largest size. A coupling is the size of eQVzz/h, for the isotope's tabulated quadrupole moment Q (Stone, IAEA, INDC(NDS)-0833, 2021).", "Spin–orbit coupling is left out, which can move the gradients at and beside Ir. In our tests it moved some heavy elements' by next to nothing, and Bi's in Bi₂Se₃ by over half."], "caution": "Some of these results are doubtful; see the notes after them.", "values": {"sites": {"Ca": {"Vzz_1e21_V_per_m2": 1.01, "asymmetry": 0.0, "isotope": "43Ca", "quadrupole_coupling_size_MHz": 0.999, "highest_NQR_line_MHz": 0.214}, "Ir": {"Vzz_1e21_V_per_m2": 3.14, "asymmetry": 0.0, "Vzz_axis": "along c", "isotope": "191Ir", "quadrupole_coupling_size_MHz": 61.9, "highest_NQR_line_MHz": 31.0}, "Ga": {"Vzz_1e21_V_per_m2": -7.73, "asymmetry": 0.24, "isotope": "69Ga", "quadrupole_coupling_size_MHz": 32.0, "highest_NQR_line_MHz": 16.1}}}, "structure": {"cell": {"a": 5.445, "c": 13.136}, "sites": [["Ca", "6c", 0, 0, 0.3726], ["Ir", "3a", 0, 0, 0], ["Ga", "9d", 0.5, 0, 0.5]], "relaxed_in": "r²SCAN", "starting_structure": "a calculated one from the Alexandria database"}, "ground_state": {"method": "r²SCAN", "program": "dft", "energy_above_hull_meV_per_atom": 99, "magnetic_order": "none"}, "notes_on_the_results": {"notes": ["By Löwdin's projections in the DFT code, Ir's d orbitals hold 8.12 electrons, and dxy + dx²−y² − (dxz + dyz)/2 − dz² is +0.15, with z along the axis of Vzz. These counts move charge from anions to cations, so they compare only between sites with like neighbours, and to about 0.03 electron. A positive imbalance makes Vzz more positive, but uneven p orbitals, which aren't counted, often outweigh it.", "The gradient at Ir is less sure than the known error says.", "At Ca and Ga, a coarser mesh of k-points may change the gradient by up to a quarter, or by 0.04 × 10²¹ V/m² where it is small.", "The remaining notes are on the crystal's structure and ground state.", "The crystal lies 99 meV per atom above another structure of this formula, one from Alexandria in space group P6_3/mmc."]}, "run_times": {"this_property": ["r²SCAN single point with electric field gradients (6 atoms, 15×15×15 k-mesh): 35 s on 4 vCPUs (Intel Xeon).", "r²SCAN single point with electric field gradients on a coarser k-mesh as a check (6 atoms, 12×12×12 k-mesh): 40 s on 4 vCPUs (Intel Xeon).", "r²SCAN single point (6 atoms, 9×9×9 k-mesh): 21 s on 4 vCPUs (Intel Xeon).", "Together these used 6.4 vCPU-minutes."]}}